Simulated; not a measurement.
{"formula": "CuAlTeS", "space_group": "I2_12_12_1", "property": "lattice thermal conductivity", "of": {"temperature_K": 300}, "method": {"name": "the phonons' Boltzmann equation with three-phonon, four-phonon and isotope scattering, and wave-like tunnelling between branches, on forces from r²SCAN", "program": "The DFT code, phono3py 4.13 and FourPhonon 1.3, with our own scripts for the force constants", "known_error": "In our test of r²SCAN near 300 K on 44 crystals that are bonded in three dimensions, it lay typically 13% above single crystals' measured values and 50% above polycrystals', and one in ten was off by a factor of 2."}, "notes": ["Te and S are ordered here on sites with like surroundings, over which a real sample may mix them at random. The conductivity is the ordered model's. Scattering by disorder is left out, so the disordered alloy's may be several times lower, above all where it mixes unlike masses.", "The conductivity is a mean over directions, for the perfect lattice as it is at 0 K, whether or not that survives to this temperature.", "The force constants were fitted to the forces in 178 randomly displaced supercells, with Born charges found by perturbation theory with r²SCAN.", "The strongest bonds set the cubic forces' share, which says little of a loosely held atom.", "The carriers' medians are weighted by the heat that each mode carries, and that of the free path needn't be the product of the other two. These medians follow whichever modes still carry the heat, so more scattering can raise them.", "Branches are counted from the lowest at each wavevector.", "The phonons' mesh has 1,210 wavevectors, and a listed mode's share of the heat is that of all its equivalent wavevectors together. The modes nearest Γ also stand for the longer waves that the mesh misses, so their shares, and those of the lowest frequencies, depend on the mesh. The four-phonon rates are sampled at random, so the lifetime and share of a mode that is scattered mostly that way can be far off.", "Tunnelling between branches is in the conductivity, and is left out of the shares of the heat and of the medians.", "Wavevectors q are in the reciprocal axes of the conventional cell.", "The values leave out spin–orbit coupling.", "The remaining notes are on the crystal's structure and ground state.", "r²SCAN puts Cu's and Ag's filled d levels too high, so such a compound's gap is typically 0.6 to 1.1 eV too narrow, and can close."], "structure": {"cell": {"a": 5.676, "b": 5.689, "c": 11.198}, "sites": [["Cu", "4c", 0, 0.25, 0.1009], ["Al", "4c", 0, 0.25, 0.6105], ["Te", "4a", 0.2376, 0, 0.25], ["S", "4b", 0.25, 0.5139, 0]], "relaxed_in": "r²SCAN", "starting_structure": "a calculated one from the Open Quantum Materials Database"}, "values": {"conductivity_W_per_m_K": 4.2, "conductivity_by_axis_W_per_m_K": {"a": 4.4, "b": 3.9, "c": 4.3}, "isotopically_pure_conductivity_W_per_m_K": 4.2, "conductivity_in_100_nm_grains_W_per_m_K": 2.1, "conductivity_by_axis_within_one_100_nm_grain_W_per_m_K": {"a": 2.2, "b": 2.0, "c": 1.9}, "frequency_below_which_heat_is_carried_in_100_nm_grains_cm-1": {"50%": 42, "90%": 100}, "percent_of_heat_by_the_lowest_three_branches_in_100_nm_grains": 85, "lattice_thermal_diffusivity_mm2_per_s": 2.5, "isochoric_heat_capacity_MJ_per_m3_K": 1.67, "heat_carriers": {"median_free_path_nm": 110, "median_speed_km_per_s": 2.3, "median_lifetime_ps": 44, "percent_of_heat_capacity_that_carries_half_the_heat": 0.53}, "frequency_below_which_heat_is_carried_cm-1": {"50%": 36, "90%": 55}, "percent_of_heat_by_frequency_cm-1": {"0 to 20": 17, "20 to 30": 20, "30 to 40": 27, "40 to 50": 20, "50 to 60": 8, "60 to 70": 1, "70 to 80": 1, "80 to 90": 0, "90 to 100": 1, "over 100": 5}, "percent_of_heat_by_branch": {"1": 42, "2": 33, "3": 18, "4": 1, "5": 1, "6": 0, "7 to 24": 6}, "modes_that_carry_the_most_heat": [{"branch": 1, "at": "q = (1/11, 1/11, 0)", "equivalent_wavevectors": 4, "frequency_cm-1": 15, "speed_km_per_s": 2.0, "lifetime_ps": 280, "percent_of_heat": 3.0}, {"branch": 3, "at": "q = (0, 0, 1/5)", "equivalent_wavevectors": 2, "frequency_cm-1": 27, "speed_km_per_s": 4.4, "lifetime_ps": 77, "percent_of_heat": 2.8}, {"branch": 3, "at": "q = (1/11, 0, 1/5)", "equivalent_wavevectors": 4, "frequency_cm-1": 38, "speed_km_per_s": 4.4, "lifetime_ps": 44, "percent_of_heat": 2.6}, {"branch": 1, "at": "q = (1/11, 0, 0)", "equivalent_wavevectors": 2, "frequency_cm-1": 14, "speed_km_per_s": 2.9, "lifetime_ps": 180, "percent_of_heat": 2.5}, {"branch": 2, "at": "q = (0, 0, 1/5)", "equivalent_wavevectors": 2, "frequency_cm-1": 18, "speed_km_per_s": 2.8, "lifetime_ps": 160, "percent_of_heat": 2.4}, {"branch": 3, "at": "q = (0, 1/11, 1/5)", "equivalent_wavevectors": 4, "frequency_cm-1": 38, "speed_km_per_s": 4.2, "lifetime_ps": 45, "percent_of_heat": 2.4}, {"branch": 2, "at": "q = (0, 1/11, 0)", "equivalent_wavevectors": 2, "frequency_cm-1": 16, "speed_km_per_s": 2.9, "lifetime_ps": 160, "percent_of_heat": 2.2}, {"branch": 3, "at": "q = (1/11, 1/11, 0)", "equivalent_wavevectors": 4, "frequency_cm-1": 37, "speed_km_per_s": 4.5, "lifetime_ps": 39, "percent_of_heat": 2.2}], "heat_capacity_weighted_anharmonic_linewidth_percent_of_frequency": 3.8, "cubic_forces_at_classical_thermal_displacements_percent_of_harmonic": 20, "four_phonon_percent_of_heat_carrying_phonons_scattering": 16, "tunnelling_percent_of_conductivity": 3}, "ground_state": {"method": "r²SCAN", "program": "dft", "energy_above_hull_meV_per_atom": 71, "magnetic_order": "none"}, "notes_on_the_results": {"notes": ["The conductivity would be 20% higher without four-phonon scattering, and unchanged in the relaxation-time approximation.", "Our own correction for the longest sound waves, which phono3py's mesh samples poorly, gives 15% of the conductivity.", "The grains' walls are taken to scatter every phonon. The conductivity in grains includes 0.11 W/(m K) of tunnelling, which was calculated again with the walls' scattering added to the modes' widths. The values by axis within one grain include tunnelling.", "By the fitted force constants, the lowest optical mode at Γ is 59 cm⁻¹, with 58% of its kinetic energy on Cu and 28% on Te; and the lowest mode of the waves that double the cell, at q = (1/2, 1/2, 0), is 47 cm⁻¹, with 64% of its kinetic energy on Te and 32% on Cu. A mode can be low because its atoms are heavy, so these shares needn't show which atom is held most loosely.", "A separate calculation of its harmonic spectrum, by frozen waves, found no imaginary mode at its own wavevectors."]}, "run_times": {"this_property": ["Drawing of randomly displaced supercells: 2 s on 4 vCPUs (AMD EPYC).", "r²SCAN single point, 64 runs: from 7 s (40 atoms, 9 k-points) to 14 s (40 atoms, 12 k-points) on 16 vCPUs (AMD EPYC), summing to 11 min.", "r²SCAN single point, 118 runs: from 11 s (24 atoms, 9 k-points) to 34 s (32 atoms, 12 k-points) on 4 vCPUs (AMD EPYC), summing to 44 min.", "r²SCAN DFPT permittivity and Born charges with their ground state (8 atoms, 128 k-points, further k-points of its own for the field's response): 40 s on 16 vCPUs (AMD EPYC).", "phono3py and FourPhonon, phonon Boltzmann transport with three-phonon scattering and randomly sampled four-phonon processes, after a fit of force constants to given forces (8 atoms, 1,210 three-phonon q-points): 3.4 min on 16 vCPUs (AMD EPYC).", "Together these used 6.9 vCPU-hours."]}}